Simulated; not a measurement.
{"title": "A matched pair for the selective deposition of Mo: Mo(NtBu)₂(NMe₂)₂, with no inhibitor, on Mo(110) and on Si₃N₄", "precursor": "Mo(NtBu)₂(NMe₂)₂ [bis(tert-butylimido)bis(dimethylamido)molybdenum]", "co-reactant": "H₂ [hydrogen]", "series": ["Selective deposition: each precursor, with no inhibitor, on two surfaces. The first is bare Mo(110), and the second is amorphous Si₃N₄ with 4.3 NH₂ and 4.3 NH per nm²", "Selective deposition: Mo(NtBu)₂(NMe₂)₂ [bis(tert-butylimido)bis(dimethylamido)molybdenum], with no inhibitor, on two surfaces. The first is bare Mo(110), and the second is each member in turn"], "method": "Plane-wave PAW DFT, on periodic slabs. Learned potentials quenched any glass and proposed the poses and paths, and r²SCAN+rVV10 refined the lowest, so it gives the structures, bond lengths and charges. The other functionals' energies are single points on those structures, with hybrids only where the slab has a gap. A lower pose or path may exist, and only a few sorts of first reaction were searched.", "known_errors": "Such calculations failed our test of whether they predict a measured selectivity. A kinetic rule, which we fixed beforehand, turned their energies into a call of growth on one surface, on the other, or with no selectivity. It was right for 22 of 50 published cases (44%), where always saying “no selectivity” is right for 25. Of the 25 selective cases it got 6 and had 3 backwards, and it called 9 of the other 25 selective. Where all the functionals agreed it was right for 19 of 38. On 24 further cases it got 11, as does that same guess. This tests the slabs, the energies and that rule together, and says nothing of any one energy's accuracy. The simpler comparisons of rates that are given here weren't tested themselves, and neither they nor the methods' agreement should be read as a forecast of whether or where a film grows. Each surface is one small, ideal patch, which is taken to stay as it is. A rate is that of the most reactive site that was found, however scarce, so a face with few such sites can seem as reactive as one with many. Steps, grain boundaries, dirt, later reactions, the precursor's decomposition in the gas and the growth of nuclei are left out, so a ratio of first steps' rates isn't a film's selectivity. This method's transition states missed our check against measurements: r²SCAN+rVV10 put 18 of 19, mostly of small molecules on silicon and metals, lower against the gas than experiments do, and was off by 0.38 eV on average (76% of their mean size, or 3.7 decades in a rate at 250 °C), and rev-vdW-DF2 by 0.30 eV (59%). A second check judged r²SCAN+rVV10's mean errors by pass marks that we fixed beforehand. Its measurements are mostly of small molecules, and its desorptions mostly of weakly bound ones, near 200 K. The 55 free-energy barriers to desorption from metals were 22% off, mostly too high, which passes, but is no better than guessing one value for all (rev-vdW-DF2 was 30% off, mostly too low, and misses). Without Au and Ag r²SCAN+rVV10's error is 32%, which would miss. The 31 on bare oxides and graphite were 18% off, which passes (rev-vdW-DF2 was 29% off, and misses). The 20 prefactors of desorption were 1.5 decades off, mostly too high, which only just passes, but is no better than guessing one value for all. The 16 free-energy barriers to a first reaction on metals were 26% off, mostly too low, which misses (rev-vdW-DF2 was 26% off, mostly too low, and misses). The 14 free-energy barriers to a layer's decomposition on metals were 51% off, mostly too high, which misses, and is no better than guessing one value for all (rev-vdW-DF2 was 50% off, and misses). The worst was four times too high, in a perfect layer that left its fragments no free site, and 3 more layers gave no value. The 10 chances that a precursor reacts at a collision were 4.2 decades off, too high in 8, which misses, and is no better than guessing one value for all (rev-vdW-DF2 was 4.0 decades off, too high in 8, and misses). About half of those references are our estimates from the dose that saturates a face, whereas the calculation is for its best site. The 12 chances that H₂ or CH₄ reacts at a collision with a metal were 1.6 decades off, too high in 12, which passes (rev-vdW-DF2 was 1.0 decades off, too high in 10, and passes). The 43 full layers' densities were 27% off, which misses. On metals the outcome was right for 42 of 43 molecules that react on heating, and 18 of 27 that leave whole, which misses. Another 5 of its slowest cases hadn't ended. No rate was checked for a precursor of Mo, Ru or Hf, on a native oxide, or for any precursor on a layer. The Si₃N₄ slab isn't in its lowest form. The values here count from the slab as it was prepared, unless they say otherwise.", "definitions": "Energies are electronic ones, in eV, with no zero-point term. A binding energy, a top and a reaction energy count from the surface and the molecule apart, and are negative where they lie lower. A reaction's top is its highest saddle, or what stands in for one, and its products may lie higher still. Its barrier is that top above the whole molecule's bound state, as it's given. No barrier was searched between that state and the gas or a path's start, so the desorption barrier is taken as the binding's size. A reaction's values are those of the site where its path was followed, and its product may lie lower at another. A table of the fastest reaction's rates takes each method's own fastest at each temperature. A star marks what is bound to the surface, and ·H a molecule or ligand that has taken up a hydrogen.", "rates": {"about": "Rates are by transition-state theory, from each named method's energies on r²SCAN+rVV10's structures, with a value for each temperature. The spread is the range of the methods' logarithms. rev-vdW-DF2 and optB88-vdW are close kin, so their agreement shows little. Gases are ideal, with their translation, rigid rotation, symmetry number and spin. Calculated vibrations are r²SCAN+rVV10's harmonic ones, of the whole molecule and of the surface's light atoms that it engages. A small imaginary one counts as real, and any under 50 cm⁻¹ is raised to that. Estimated vibrations come from a rule of ours, which turns a gas's rigid motions into soft vibrations and is fitted to calculated ones, so their prefactors are only typical ones. On 919 calculated states, most of them outside that fit, it misses the free energy's thermal part by 12% on average (about 13-fold in a rate at 280 °C), and by far more with bulky ligands, so it's shifted to match a like calculated state where there is one. Where H₂ meets a precursor's fragment, the estimate for a top or an added product is instead the median of the like calculated ones, which misses those by 7% on average. Every site is taken to cover 0.2 nm², to match the calculated one, to ignore its neighbours and to trap each molecule that strikes it while it's empty. Desorption follows from that by detailed balance. “At once” marks a constant over kT/h, about 10¹³ s⁻¹, where this theory fails and no spread is given. A reaction's rate is how fast an unreacted site is converted for good, if that were its only reaction. A product can fall back until its by-product leaves, or until a further step uses it up, which is assumed to take a second. Only the time that a site spends unreacted is counted, so a rate can exceed that step's. An H atom that splits off an arriving molecule on a metal is assumed not to return. The rate includes the wait for a molecule, so it can't exceed the collisions, and methods that all reach that limit may still differ on the barrier. Tunnelling, other conformers and a weakly bound molecule's free gliding are left out, so the spread isn't the whole error. These are single steps on an ideal face, and not rates of growth.", "celsius": [150, 250, 350], "pressures_Pa": {"precursor": 10, "co-reactant": 100}}, "surfaces": {"Mo(110)": {"is": "bare Mo(110)", "work_function_eV": {"r²SCAN+rVV10": 4.75}}, "Si₃N₄": {"is": "amorphous Si₃N₄ with 4.3 NH₂ and 4.3 NH per nm²", "note": "This is one patch of 1.2 nm² of one glass, whose sites differ from each other and from other patches'. Its top has tetrahedra that share an edge, which may be unusually reactive.", "slab's_band_edges_from_the_vacuum_eV": {"r²SCAN+rVV10": {"highest_filled": -4.53, "lowest_empty": -0.76}, "HSE06-D3(BJ)": {"highest_filled": -5.15, "lowest_empty": -0.75}}}}, "precursor_on_the_clean_surfaces": {"Mo(110)": {"cell": "1.54 nm², 88 atoms before the gas, 3×3 k-points and 510 eV", "whole_molecule": {"held_by": "4 bonds between its N and the face's Mo and 4 bonds between its Mo and the face's Mo", "shortest_distances_Å": {"its N to the face's Mo": 1.97, "its Mo to the face's Mo": 2.65}, "its_most_stretched_bond": "Mo–N, by 18%", "bader_charge_of_the_bound_molecule_e": -1.7, "binding_energy_eV": {"r²SCAN+rVV10": -5.3, "rev-vdW-DF2": -4.66, "optB88-vdW": -4.65, "spread": "0.65 eV (12%)"}, "vibrations": "calculated", "desorption": {"log10_prefactor_per_second_at_250_C": 24.0, "log10_rate_constant_per_second": {"r²SCAN+rVV10": [-39.7, -27.5, -19.2], "rev-vdW-DF2": [-32.1, -21.3, -14.1], "optB88-vdW": [-31.9, -21.2, -14.0], "spread": [7.8, 6.3, 5.2]}}}, "fastest_reaction_by_r²SCAN+rVV10_at_250_C": {"equation": "Mo(NtBu)₂(NMe₂)₂ → Mo(NtBu)(NMe₂)₂* + NtBu*", "sort": "scission of its Mo–NtBu bond", "lengths_at_its_top_Å": {"Mo–N, parting": 3.67}, "bader_charge_of_the_gas's_atoms_at_its_end_e": -1.91, "barrier_eV": {"r²SCAN+rVV10": 0.47, "rev-vdW-DF2": 0.46, "optB88-vdW": 0.43, "spread": "0.04 eV (9%)"}, "reaction_energy_eV": {"r²SCAN+rVV10": -6.19, "rev-vdW-DF2": -5.48, "optB88-vdW": -5.5, "spread": "0.71 eV (11%)"}, "vibrations": "calculated", "log10_prefactor_per_second_at_250_C": 13.8}, "log10_rate_of_the_fastest_reaction_per_site_per_second": {"r²SCAN+rVV10": [4.2, 4.1, 4.1], "rev-vdW-DF2": [4.2, 4.1, 4.1], "optB88-vdW": [4.2, 4.1, 4.1], "spread": [0.0, 0.0, 0.0]}, "other_reactions": [{"equation": "Mo(NtBu)₂(NMe₂)₂ → Mo(NtBu)₂(NMe₂)* + NMe₂*", "doubts": ["Some of these results are doubtful; see the notes after them."], "r²SCAN+rVV10": {"reaction_energy_eV": -5.79}, "notes_on_the_results": {"doubts": ["Its reaction energy is that of a lower form of the product, to which no way was calculated."]}}, {"equation": "Mo(NtBu)₂(NMe₂)₂ → C₁₂H₂₉MoN₄* + H*, by C–H scission", "doubts": ["Some of these results are doubtful; see the notes after them."], "r²SCAN+rVV10": {"reaction_energy_eV": -6.25}, "notes_on_the_results": {"doubts": ["Another proposed path, which might be lower, came to nothing in DFT.", "Its reaction energy is that of a lower form of the product, to which no way was calculated."]}}]}, "Si₃N₄": {"cell": "2.33 nm², 210 atoms before the gas, 1×1 k-points and 510 eV", "whole_molecule": {"held_by": "no bond or hydrogen bond, going by distances", "shortest_distances_Å": {"its Mo to the face's H": 3.03}, "bader_charge_of_the_bound_molecule_e": -0.01, "binding_energy_eV": {"r²SCAN+rVV10": -1.11, "rev-vdW-DF2": -0.93, "optB88-vdW": -1.3, "HSE06-D3(BJ)": -1.22, "ωB97M-V": -1.21, "spread": "0.37 eV (33%)"}, "vibrations": "calculated", "desorption": {"log10_prefactor_per_second_at_250_C": 19.0, "log10_rate_constant_per_second": {"r²SCAN+rVV10": [7.0, 9.3, 10.9], "rev-vdW-DF2": [9.2, 11.1, 12.3], "optB88-vdW": [4.8, 7.5, 9.3], "HSE06-D3(BJ)": [5.7, 8.3, 10.0], "ωB97M-V": [5.8, 8.4, 10.0], "spread": [4.4, 3.6, 3.0]}}}, "fastest_reaction_by_r²SCAN+rVV10_at_250_C": {"equation": "N–H* + Mo(NtBu)₂(NMe₂)₂ → N–Mo(NtBu)₂(NMe₂)* + HNMe₂", "sort": "exchange of its NMe₂ with the face's N–H", "lengths_at_its_top_Å": {"N–H, parting": 1.27, "H–N, forming": 1.35, "Mo–N, forming": 2.37}, "barrier_eV": {"r²SCAN+rVV10": 0.69, "rev-vdW-DF2": 0.7, "optB88-vdW": 0.73, "HSE06-D3(BJ)": 0.72, "ωB97M-V": 0.79, "spread": "0.10 eV (14%)"}, "reaction_energy_with_the_by_product_in_the_gas_eV": {"r²SCAN+rVV10": -0.75, "rev-vdW-DF2": -0.62, "optB88-vdW": -0.9, "HSE06-D3(BJ)": -1.0, "ωB97M-V": -0.89, "spread": "0.38 eV (51%)"}, "desorption_barrier_of_the_by_product_eV": "The products lie under 0.1 eV higher apart than where the path ended, which may be a strained state.", "vibrations": "calculated", "log10_prefactor_per_second_at_250_C": 10.0}, "log10_rate_of_the_fastest_reaction_per_site_per_second": {"r²SCAN+rVV10": [-0.4, -1.3, -1.9], "rev-vdW-DF2": [-2.8, -3.2, -3.5], "optB88-vdW": [1.2, 0.1, -0.8], "HSE06-D3(BJ)": [0.5, -0.6, -1.3], "ωB97M-V": [-0.4, -1.3, -1.9], "spread": [4.0, 3.3, 2.7]}, "other_reactions": [{"equation": "Mo(NtBu)₂(NMe₂)₂ → MoC₁₂H₃₀N₄*, with new covalent bonds, with further changes of bonds", "doubts": ["Some of these results are doubtful; see the notes after them."], "r²SCAN+rVV10": {"reaction_energy_eV": -1.83}, "notes_on_the_results": {"doubts": ["Bonds other than its own changed too, and the energies include that.", "Its reaction energy is that of a lower form of the product, to which no way was calculated."]}}, {"equation": "N–H* + Mo(NtBu)₂(NMe₂)₂ → N–Mo(NtBu)(NHtBu)(NMe₂)₂*", "r²SCAN+rVV10": {"reaction_energy_eV": -0.72}, "notes_on_the_results": {"doubts": ["At 250 °C its product mostly falls back.", "A path with a saddle 0.32 eV lower was passed over, for its poorer product or its other stages."]}}]}}, "co_reactant_on_the_clean_surface": {"Mo(110)": {"cell": "1.12 nm², 64 atoms before the gas, 3×3 k-points and 510 eV", "whole_molecule": {"held_by": "2 bonds between its H and the face's Mo", "shortest_distances_Å": {"its H to the face's Mo": 1.88}, "its_most_stretched_bond": "H–H, by 17%", "bader_charge_of_the_bound_molecule_e": -0.17, "binding_energy_eV": {"r²SCAN+rVV10": -0.5, "rev-vdW-DF2": -0.4, "optB88-vdW": -0.35, "spread": "0.15 eV (30%)"}, "vibrations": "calculated", "desorption": {"log10_prefactor_per_second_at_250_C": 14.5, "log10_rate_constant_per_second": {"r²SCAN+rVV10": [9.2, 10.2, 10.9], "rev-vdW-DF2": [10.3, 11.1, 11.7], "optB88-vdW": [10.9, 11.6, 12.1], "spread": [1.7, 1.4, 1.2]}}}, "fastest_reaction_by_r²SCAN+rVV10_at_250_C": {"equation": "H₂ → H* + H*", "sort": "scission of its H–H bond", "lengths_at_its_top_Å": {"H–H, parting": 1.06}, "bader_charge_of_the_gas's_atoms_at_its_end_e": -0.98, "barrier_eV": {"r²SCAN+rVV10": 0.05, "rev-vdW-DF2": 0.07, "optB88-vdW": 0.08, "spread": "0.03 eV"}, "top_eV": {"r²SCAN+rVV10": -0.45, "rev-vdW-DF2": -0.34, "optB88-vdW": -0.27, "spread": "0.18 eV (40%)"}, "reaction_energy_eV": {"r²SCAN+rVV10": -1.62, "rev-vdW-DF2": -1.41, "optB88-vdW": -1.33, "spread": "0.29 eV (18%)"}, "vibrations": "calculated"}, "log10_rate_of_the_fastest_reaction_per_site_per_second": {"r²SCAN+rVV10": [6.3, 6.2, 6.2], "rev-vdW-DF2": [6.3, 6.2, 6.1], "optB88-vdW": [6.2, 6.2, 6.1], "spread": [0.1, 0.0, 0.1]}}}, "co_reactant_on_what_the_precursor_leaves_at_250_C": {"Si₃N₄": {"the_fragment": "It's the product of N–H* + Mo(NtBu)₂(NMe₂)₂ → N–Mo(NtBu)₂(NMe₂)* + HNMe₂. The fragment is taken as given. By r²SCAN+rVV10 at 250 °C and 10 Pa it forms at 10^-1.3 s⁻¹ for each site. An atom that is called the face's may be the fragment's.", "cell": "2.33 nm², 247 atoms before the gas, 1×1 k-points and 510 eV", "whole_molecule": {"held_by": "no bond or hydrogen bond, going by distances", "shortest_distances_Å": {"its H to the face's Mo": 3.37}, "bader_charge_of_the_bound_molecule_e": -0.01, "binding_energy_eV": {"r²SCAN+rVV10": -0.09, "rev-vdW-DF2": -0.1, "optB88-vdW": -0.12, "HSE06-D3(BJ)": -0.11, "ωB97M-V": -0.12, "spread": "0.03 eV"}, "vibrations": "calculated", "desorption": {"log10_prefactor_per_second_at_250_C": 12.9, "log10_rate_constant_per_second": {"r²SCAN+rVV10": [12.9, 12.9, 12.9], "rev-vdW-DF2": [12.9, 12.9, 12.9], "optB88-vdW": [12.6, 12.7, 12.7], "HSE06-D3(BJ)": [12.7, 12.8, 12.8], "ωB97M-V": [12.6, 12.7, 12.7], "spread": [0.3, 0.2, 0.2]}}}, "fastest_reaction_by_r²SCAN+rVV10_at_250_C": {"equation": "Mo(NtBu)₂(NMe₂)* + H₂ → MoH(NtBu)₂* + HNMe₂", "sort": "transfer of its hydrogen to the fragment's NMe₂", "lengths_at_its_top_Å": {"H–H, parting": 0.95, "H–N, forming": 1.41, "Mo–H, forming": 2.0}, "barrier_eV": {"r²SCAN+rVV10": 1.33, "rev-vdW-DF2": 1.42, "optB88-vdW": 1.47, "HSE06-D3(BJ)": 1.38, "ωB97M-V": 1.5, "spread": "0.17 eV (13%)"}, "top_eV": {"r²SCAN+rVV10": 1.24, "rev-vdW-DF2": 1.32, "optB88-vdW": 1.35, "HSE06-D3(BJ)": 1.27, "ωB97M-V": 1.38, "spread": "0.14 eV (11%)"}, "reaction_energy_with_the_by_product_in_the_gas_eV": {"r²SCAN+rVV10": 0.75, "rev-vdW-DF2": 0.77, "optB88-vdW": 0.89, "HSE06-D3(BJ)": 0.65, "ωB97M-V": 0.57, "spread": "0.32 eV (43%)"}, "desorption_barrier_of_the_by_product_eV": {"r²SCAN+rVV10": 0.61, "rev-vdW-DF2": 0.44, "optB88-vdW": 0.55, "HSE06-D3(BJ)": 0.56, "ωB97M-V": 0.62, "spread": "0.18 eV (30%)"}, "vibrations": "calculated", "log10_prefactor_per_second_at_250_C": 10.1}, "log10_rate_of_the_fastest_reaction_per_site_per_second": {"r²SCAN+rVV10": [-12.1, -9.2, -7.2], "rev-vdW-DF2": [-13.1, -10.0, -7.8], "optB88-vdW": [-13.4, -10.3, -8.1], "HSE06-D3(BJ)": [-12.4, -9.4, -7.4], "ωB97M-V": [-13.5, -10.5, -8.3], "spread": [1.4, 1.3, 1.1]}, "other_reactions": [{"equation": "Mo(NtBu)₂(NMe₂)* + H₂ → MoH(NtBu)(NHtBu)(NMe₂)*", "r²SCAN+rVV10": {"top_eV": 1.13, "reaction_energy_eV": 0.21}, "notes_on_the_results": {"doubts": ["At 250 °C its product mostly falls back."]}}]}}, "comparison": {"about": "These are calculated steps on ideal slabs, and no forecast of whether or where a film grows, even where the methods agree. A rule that we built on such steps called 22 of 50 published cases of selective deposition rightly (44%), where always saying “no selectivity” gets 25. What follows comes from the same states as the rates above. The precursor's uptake is how often an empty site gains it for at least a second. Where the bound molecule stays that long, every collision is assumed to count, less any that a calculated saddle before that state turns back. Otherwise it's the collisions times the chance of its likeliest reaction that leaves its central atom there. It has a range where a product can fall back or carry that atom off, or where the whole molecule, if it ignored its neighbours, would fill most sites but leaves within a second, as the further step that uses that state up takes a second or no time. Where r²SCAN+rVV10 has a by-product leave within that second, its calculated exit is the further step, and gives no range.", "log10_of_the_precursor's_uptake_on_Mo(110)_over_that_on_Si₃N₄": {"r²SCAN+rVV10": [4.6, 5.5, 6.0], "rev-vdW-DF2": [6.9, 7.3, 7.6], "optB88-vdW": [2.8, 4.0, 4.8], "spread": [4.1, 3.3, 2.8]}, "at_250_C": "By r²SCAN+rVV10, on Mo(110) the precursor binds by 5.3 eV and stays, and is assumed to be taken up at every collision, which is an upper limit, as any barrier on its way in is left out. On Si₃N₄ the precursor is taken up by reacting (N–H* + Mo(NtBu)₂(NMe₂)₂ → N–Mo(NtBu)₂(NMe₂)* + HNMe₂), at about 10^-1 s⁻¹. Its calculated uptake is at least tenfold faster on Mo(110) by all 3 methods. It's over 1 s⁻¹ on both by optB88-vdW."}, "run_times": {"about": "Measured hours of all the calculations that this pair draws on, most of which other records share. A card is a GPU.", "programs": ["dft", "dft", "PET-MAD-S 1.6.0", "dft-python", "simple-dftd3 1.7"], "r²SCAN+rVV10": {"core_hours": 1983.39, "card_hours": 0.09}, "rev-vdW-DF2": {"core_hours": 93.72}, "optB88-vdW": {"core_hours": 98.3}, "HSE06-D3(BJ)": {"core_hours": 14.76, "card_hours": 0.1}, "ωB97M-V": {"core_hours": 51.36, "card_hours": 0.38}, "searches, and other runs": {"core_hours": 404.67, "card_hours": 0.17}}}